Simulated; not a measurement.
{"formula": "AgNiO2", "space_group": "R-3m", "property": "relaxed structure and formation energy", "method": {"name": "r²SCAN", "program": "dft", "known_error": "On oxides and halides in our tests, it missed measured formation enthalpies by 0.07 eV per atom and volumes by 1% on average. Its competing phases and elements may have used one too. Put on one zero, their energies agreed within 0.13 meV per atom in nine of ten, but about one magnetic run in fifty ended in another state."}, "notes": ["A learned potential took the relaxation's first steps, and DFT finished it. No distortion of lower symmetry was looked for, except any that an order of spins or orbitals brings, so the crystal may be unstable against one.", "The hull is built from a list of measured and predicted phases of these elements, in the same method. Most of those were relaxed by a learned potential and then loosely by DFT, which in a few left the potential's cell as it was.", "In our tests the cohesive energies of 22 transition metals missed by 0.4 eV per atom on average, and a compound carries its elements' errors in proportion.", "The states at the Fermi level are averaged over about 0.1 eV.", "The formation energy is relative to fcc Ag, ferromagnetic fcc Ni and O₂ molecules.", "Without a U, r²SCAN can turn an insulating oxide or halide with moments into a metal.", "r²SCAN can give a metal moments that are too large, or that the real one lacks, and can choose the wrong order."], "caution": "Some of these results are doubtful; see the notes after them.", "values": {"formation_energy_eV_per_atom": -0.804, "energy_above_hull_meV_per_atom": 0, "cohesive_energy_eV_per_atom": 4.11, "band_gap_eV": 0.0, "states_at_fermi_level_per_eV_per_atom": 0.41, "unenhanced_sommerfeld_coefficient_mJ_per_K2_per_mol_of_atoms": 0.96, "density_g_per_cm3": 7.29, "volume_Å3_per_atom": 11.31, "magnetic_order": "ferromagnetic", "kind_of_order_is_decided_in_this_method": false, "net_moment_μB_per_formula_unit": 1.0, "dimensions_of_bonding": 3, "is_polar": false, "nearest_neighbours_Å": {"Ni–O": 1.95, "Ag–O": 2.08}, "neighbours": {"Ag": "2 O at 2.08 Å (180° apart) and 6 Ag at 2.92 Å", "Ni": "6 O at 1.95 Å [NiO₆ octahedron, angles 83 to 97°]", "O": "3 Ni at 1.95 Å and 1 Ag at 2.08 Å"}, "shortest_distances_of_other_pairs_Å": {"Ni–Ni": 2.92, "Ag–Ni": 3.49}, "lowest_mixture_of_other_formulas": [{"formula": "Ag3Ni2O4", "space_group": "P6_3/mmc", "share_of_atoms": 0.562, "formation_energy_eV_per_atom": -0.692, "structure_is_from": "the Materials Project"}, {"formula": "AgNi2O4", "space_group": "P2/m", "share_of_atoms": 0.438, "formation_energy_eV_per_atom": -0.85, "structure_is_from": "our own calculations"}], "energy_above_that_mixture_meV_per_atom": -43}, "measured": ["Measured at an unlisted temperature: a = 2.939 Å and c = 18.370 Å (Shin et al., Journal of Solid State Chemistry, 1993; COD 1509486). The relaxed volume is 1.2% smaller. In the measured cell, the relaxed fractional coordinates put every atom within 0.04 Å of its measured place.", "Measured: volume 11.45 Å³/atom (diffraction)."], "structure": {"cell": {"a": 2.923, "c": 18.343}, "sites": [["Ag", "3a", 0, 0, 0], ["Ni", "3b", 0, 0, 0.5], ["O", "6c", 0, 0, 0.1135]], "relaxed_in": "r²SCAN", "before_relaxation": {"source": "a measured one from the Crystallography Open Database", "space_group": "R-3m", "cell": {"a": 2.939, "c": 18.37}, "sites": [["Ag", "3a", 0, 0, 0], ["Ni", "3b", 0, 0, 0.5], ["O", "6c", 0, 0, 0.1155]]}}, "notes_on_the_results": {"notes": ["Through its 6 O, Ni shares edges with 6 Ni. That count leaves out Ag.", "Another structure of this formula, one from the Materials Project in space group P6_3/mmc, lies 1 meV per atom below the crystal, which counts as a tie, and has nearly the same volume.", "The relaxed crystal is itself among the listed phases, one from the Materials Project, and the Materials Project or the COD lists a sample in its space group.", "The magnetic order is undecided, since the lowest states are too close to rank with confidence.", "The Ni ions lie on a symmetry axis and, by a rough count from the net moment, may have their d level partly filled, and no run started from a Jahn–Teller distortion that alternates from ion to ion. So r²SCAN could have missed a gap that needs such a distortion, or an order of the orbitals or charges."]}, "run_times": {"relaxation_and_ground_state": ["r²SCAN single point, 17 runs: from 3 s (4 atoms, 722 k-points, light settings) to 3.1 min (8 atoms, 3,136 k-points, spin-polarised) on 4 vCPUs, summing to 6.9 min.", "r²SCAN single point, 2 runs (16 atoms, 200 k-points, spin-polarised, light settings): 10 to 16 s each on 16 vCPUs (AMD EPYC).", "r²SCAN single point (16 atoms, 1,568 k-points, spin-polarised): 6 s on one H100 GPU.", "r²SCAN relaxation (4 atoms, 800 k-points, spin-polarised, 6 steps): 10 s on 4 vCPUs (Intel Xeon 6975P-C).", "r²SCAN relaxation, 4 runs (spin-polarised): from 13 s (4 atoms, 6,272 k-points, 4 steps) to 59 s (16 atoms, 224 k-points, 19 steps) on 16 vCPUs (AMD EPYC), summing to 1.9 min.", "r²SCAN single point with band energies, 3 runs (4 atoms, 6,272 k-points, spin-polarised): from 17 s (bands at 45 k-points) to 29 s (bands at 522 k-points) on 4 vCPUs, summing to 69 s.", "Together these used 70 vCPU-minutes and 6 s of an H100."]}}